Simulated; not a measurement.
{"formula": "NbMo7", "space_group": "P4/mmm", "property": "surface energy and work function", "of": {"face": "(1 0 1)", "terminations": ["NbMo, with 2 Mo at 0.91 Å beneath it as cut", "2 Mo, with 2 Mo at 0.91 Å and 2 Mo at 1.83 Å beneath it as cut"]}, "method": {"name": "r²SCAN on a slab", "program": "dft", "known_error": "In our r²SCAN tests, work functions were 0.2 eV too low on average and up to 0.7 (37 faces of 16 crystals), and five elements' mean surface energies within 21% of measurement; compounds' are untested."}, "notes": ["The surface stress is rough: in our test on one face of a metal, it went from 0.8 to 1.9 N/m with the mesh and the thickness.", "The cut breaks 48.9 Mo–Mo (2.73 to 3.20 Å) and 20.1 Nb–Mo (2.75 to 3.17 Å) bonds per nm², for the two new faces together.", "The slab's two sides differ, so its energy and stress are their means, and any pair of numbers is in the order of the terminations.", "The slab is bare and stoichiometric. A learned potential (PET-OMat) chose its cut and starting positions, from which r²SCAN relaxed it, with its middle held. A reconstruction may have been missed, and no other thickness was tried."], "values": {"mean_surface_energy_J_per_m2": 3.23, "work_function_eV": [3.73, 4.02], "mean_tensile_surface_stress_averaged_over_directions_N_per_m": 2.0, "outer_atoms_move_out_from_slab_middle_A": [{"Nb": -0.19, "Mo": -0.28}, {"Mo": -0.28}]}, "structure": {"cell": {"a": 4.479, "c": 6.34}, "sites": [["Nb", "1a", 0, 0, 0], ["Mo", "1b", 0, 0, 0.5], ["Mo", "1c", 0.5, 0.5, 0], ["Mo", "1d", 0.5, 0.5, 0.5], ["Mo", "4i", 0, 0.5, 0.2526]], "relaxed_in": "r²SCAN", "starting_structure": "a calculated one from the Open Quantum Materials Database", "slab": {"atoms": 24, "thickness_A": 11.0, "surface_cell": {"a": 4.48, "b": 7.76, "gamma": 90.0}}}, "ground_state": {"method": "r²SCAN", "program": "dft", "energy_above_hull_meV_per_atom": 0, "magnetic_order": "none"}, "notes_on_the_results": {"notes": ["Another cut of this face gives 3.26 J/m², as the mean of its two sides.", "Another cut of this face gives 3.3 J/m²."]}, "run_times": {"this_property": ["The learned potential PET-OMat, first guess at the structure, which DFT may not use (8 atoms): 8 s on 4 vCPUs (AMD EPYC).", "The learned potential PET-OMat, screening and relaxations of candidate slabs, 3 runs (at most 112 atoms): from 32 s (1 face) to 2.3 min (13 faces) on 16 vCPUs (AMD EPYC), summing to 3.5 min.", "r²SCAN relaxation in a fixed cell, 6 runs (cell with vacuum): from 32 s (16 atoms, 81 k-points, 4 steps) to 3.0 min (48 atoms, 25 k-points, 6 steps) on 16 vCPUs (Intel Xeon), summing to 7.7 min.", "r²SCAN single point, 7 runs: from 42 s (16 atoms, 1,001 k-points) to 4.2 min (48 atoms, 49 k-points, cell with vacuum) on 16 vCPUs (Intel Xeon), summing to 11 min.", "r²SCAN single point, 4 runs: from 31 s (8 atoms, 1,859 k-points) to 66 s (8 atoms, 1,638 k-points) on 4 vCPUs (Intel Xeon), summing to 3.4 min.", "Together these used 6.2 vCPU-hours.", "These runs were for 6 cuts of its faces together."]}}